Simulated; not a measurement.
{"formula": "LiFeW2O8", "space_group": "C2/c", "property": "Bader charges", "method": {"name": "r²SCAN+U (U = 2.5 eV on Fe and 3 eV on W), with Bader's analysis of the density", "program": "our DFT code", "known_error": "In our tests on over 100 crystals, our DFT code's and VASP's mean charges of an element differed by 0.01 e in the median, and by about 0.3 e at most, in perchlorates, where our DFT code's match a calculation with all the electrons."}, "notes": ["Sites are numbered by element in the order of the structure's list, and are given only where an element's atoms differ by 0.05 e or more.", "A Bader charge is not an oxidation state: in a salt it's usually smaller, and in an alloy it also counts how the atoms share the space.", "Our own script averages the atoms' charges, and gives any maximum of the density on a bond between two like atoms of a non-metal or metalloid to those atoms.", "The values leave out spin–orbit coupling.", "The remaining notes are on the crystal's structure and ground state.", "In our tests on oxides, the gap in r²SCAN with a U missed measured ones by 0.5 eV on average, and was about as often too wide as too narrow.", "r²SCAN+U can choose the wrong magnetic order, or give one to a crystal that really has none."], "structure": {"cell": {"a": 9.303, "b": 11.442, "c": 4.901, "beta": 90.59}, "sites": [["Li", "4e", 0, 0.1585, 0.25], ["Fe", "4e", 0, 0.6666, 0.25], ["W", "8f", 0.2469, 0.0915, 0.745], ["O", "8f", 0.1203, 0.3184, 0.088], ["O", "8f", 0.122, 0.1937, 0.6051], ["O", "8f", 0.137, 0.4408, 0.574], ["O", "8f", 0.1456, 0.0485, 0.0558]], "relaxed_in": "r²SCAN+U (U = 2.5 eV on Fe and 3 eV on W)", "starting_structure": "a measured one from the Crystallography Open Database"}, "values": {"mean_charges_e": {"Li": 0.92, "Fe": 2.02, "W": 3.18, "O": -1.16}, "charges_of_unlike_sites_e": {"O1": -1.12, "O2": -1.12, "O3": -1.22, "O4": -1.18}, "mean_basin_volumes_Å3": {"Li": 3.2, "Fe": 7.6, "W": 8.8, "O": 12.8}}, "ground_state": {"method": "r²SCAN+U", "program": "our DFT code", "energy_above_hull_meV_per_atom": 0, "magnetic_order": "antiferromagnetic"}, "run_times": {"this_property": ["Our DFT code, r²SCAN+U single point with Bader charges (48 atoms, 90 k-points, spin-polarised): 1.9 min on 16 vCPUs (AMD EPYC)."]}}